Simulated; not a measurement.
{"step": "BH3* + Cl* → BH2* + HCl*", "face": "Rh(111)", "about": "Part of a network of reactions for the thermal atomic layer deposition of Rh on itself. The slab was cut from the crystal at rev-vdW-DF2's lattice (a = 3.811 Å), and is 6.6 Å thick, with its lowest 50% of atoms held. In rev-vdW-DF2's tests of this slab with Cl, CO and an adatom, a finer k-mesh than the energies' moved an energy of adsorption by up to 0.01 eV (0.6%), a wider cell (where the site was the same) by 0.04 eV (2.1%), and more held layers by 0.06 eV (3.0%), where the percentages are of those energies' mean size. The clean slab has no moment in rev-vdW-DF2, but r²SCAN+rVV10 has a magnetic state that is 3 meV an atom lower, which isn't used.", "method": "Plane-wave PAW DFT in our DFT code. rev-vdW-DF2 made the structures and vibrations, from starts that learned potentials proposed, and r²SCAN+rVV10, optB88-vdW and RPBE are single points on those structures. optB88-vdW is close kin to rev-vdW-DF2, so their agreement shows little, and RPBE has no dispersion, so it binds large fragments too weakly. A star marks what is adsorbed. Each fragment is alone in its cell on a clean face, where a film that grows is crowded and rough. Energies are electronic, with no zero-point energy unless they say so. The slab is Rh64, with its lowest 32 atoms held, in a cell of 1.01 nm² by 22.5 Å, with a dipole correction. Its k-mesh is 2×2 shifted for structures and 3×3 shifted for energies, which are extrapolated from a Gaussian smearing of 0.2 eV. Each energy had a search for lower electronic states. rev-vdW-DF2's also tested for a magnet, and the other methods have spin only where it found one. Wavenumbers are with the slab held still, so by the reduced mass the stretch of a bond to one of its atoms is too low, by up to about half where that atom is much the lighter. Reactants and products are each at their lowest found, and apart, from runs that aren't among those timed here. Atoms count as bonded within 1.22 times the sum of their covalent radii plus 0.1 Å, and hollows of different stacking aren't told apart.", "search": "The learned potential PET-MAD began 36 scans and 80 guesses with the bonds half made, and refined the lowest. DFT tried 1 of the lowest paths, and a lower one may exist. Moves between sites and conformers are taken to be faster than the step. One calculator jumped between all these structures, which is the likely cause of any warning on its trajectory's energy.", "known_errors": ["Against 15 barriers of small molecules on Ru, Rh, Ir and NiAl, derived from measurements (three are those of functionals that match molecular beams, one of them RPBE), the mean absolute error was 0.41 eV (46% of the mean size) in rev-vdW-DF2, 0.50 (55%) in r²SCAN+rVV10, 0.35 (39%) in optB88-vdW and 0.16 (18%) in RPBE. On average rev-vdW-DF2 put the 7 from the gas 0.56 eV (77%) too low, the 5 splittings on the surface 0.29 eV (31%) too low and the 3 recombinations 0.28 eV (22%) too high. In rev-vdW-DF2, 29 differences between them of over 0.2 eV (0.87 on average) were 58% off, and 86% had the right sign. So rev-vdW-DF2 missed our pass mark (0.2 eV and 25%, with differences under 50% off and 85% right in sign). RPBE met it. Trends between faces are barely tested. No measured case had a halogen, a precursor or a large ligand, or was on Mo or a silicide.", "A random 162 steps were searched again on PET-MAD alone, about three times as hard and from another seed. In rev-vdW-DF2 its top was over 0.1 eV lower (about 14% of a typical barrier) in 24, and that much higher in 11. Only 10 of the lower ones were converged saddles that lead to the products, and those were at most 0.5 eV lower.", "As a test of the program alone, VASP made r²SCAN+rVV10 single points on the same structures for 1099 steps of smaller fragments without spin. Its barriers differed from our DFT code's by a mean 0.004 eV (0.6% of their mean size), and by at most 0.03."], "outcome": "On the lowest proposed path DFT couldn't converge this step's saddle, so the barrier is only an estimate, which may be too high or too low. The top is no stationary point: DFT relaxed it with its reacting coordinates held where PET-MAD's path was highest, and with springs on any other bond within the adsorbate that was about to part. Its distances from the slab were held too, as a first relaxation slid away from that point or was otherwise unsound. ", "reaction_energy_eV": {"rev-vdW-DF2": 1.4, "r²SCAN+rVV10": 1.62, "optB88-vdW": 1.3, "RPBE": 1.12, "range": "0.50 eV, 37% of their mean size (0.32 eV without RPBE)", "signs": "agree"}, "in_rev-vdW-DF2": {"apart": {"BH3*": "B to 3 Rh; H to 1 Rh (×3)", "Cl*": "Cl to 3 Rh", "BH2*": "B to 3 Rh; H to 1 Rh", "HCl*": "Cl to 1 Rh"}, "at_the_top": {"bonds_to_the_slab_Å": {"B1–Rh(s)": [2.04, 2.05, 2.05], "H3–Rh(s)": [1.81], "H4–Rh(s)": [1.81]}, "own_bonds_Å": {"B1–H3": 1.32, "B1–H4": 1.32, "H2–Cl5": 1.29}, "bader_charge_e": 0.05, "bader_charges_e": {"B1": 0.79, "H2": 0.27, "H3": -0.35, "H4": -0.35, "Cl5": -0.3}, "work_function_eV": {"clean": 5.43, "with_it": 5.38}, "d_band_centre_of_the_bonded_atoms_when_clean_eV": -1.77, "largest_move_of_a_slab_atom_Å": 0.11, "wavenumbers_cm-1": "394i 354i 30 48 56 389 409 489 500 598 601 1043 1794 1847 2685"}}, "run_times": ["a search for a fragment's poses with the learned potential PET-MAD (68 atoms): 117 s on 16 vCPUs (AMD EPYC).", "a search for a step's saddles with the learned potential PET-MAD (69 atoms): 2,753 s on 16 vCPUs (AMD EPYC).", "rev-vdW-DF2 search for a saddle and its ends in our DFT code, with the learned potential PET-MAD choosing the steps (69 atoms): 707 s on 16 vCPUs (AMD EPYC).", "rev-vdW-DF2 relaxation of a slab in our DFT code (64 atoms): 27 s on 16 vCPUs (AMD EPYC).", "rev-vdW-DF2 single point on a slab in our DFT code, with a search for lower electronic states, 3 runs (64 to 69 atoms): 21 to 314 s each on 16 vCPUs (AMD EPYC).", "r²SCAN+rVV10 single point on a slab in our DFT code, with a search for lower electronic states, 2 runs (64 to 69 atoms): 103 to 130 s each on 16 vCPUs (AMD EPYC).", "optB88-vdW single point on a slab in our DFT code, with a search for lower electronic states, 2 runs (64 to 69 atoms): 43 to 69 s each on 16 vCPUs (AMD EPYC).", "RPBE single point on a slab in our DFT code, with a search for lower electronic states, 2 runs (64 to 69 atoms): 26 to 58 s each on 16 vCPUs (AMD EPYC, Intel Xeon).", "rev-vdW-DF2 relaxation of a held top in our DFT code, with the learned potential PET-MAD choosing the steps (69 atoms): 64 s on 16 vCPUs (AMD EPYC).", "rev-vdW-DF2 force constants of an adsorbate by finite differences in our DFT code (69 atoms): 350 s on 16 vCPUs (AMD EPYC)."]}